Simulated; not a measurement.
{"formula": "CuMnO2", "space_group": "C2/m", "property": "core-level binding energy in X-ray photoemission", "of": {"line": "Cu 2p3/2"}, "method": {"name": "HSE06 without the valence electrons' spin–orbit coupling, with a core electron taken out of one atom in a supercell of 64 atoms, and the valence electrons relaxed (ΔSCF)", "program": "dft", "known_error": "In our tests without moments, this calculation in HSE06 put 15 measured lines of elements past Ti too low by 0.4 to 2.8 eV, so only differences between one element's crystals should be set against measurements."}, "notes": ["The spins were started in the crystal's antiferromagnetic order, but without its U.", "Counted from the valence band's top, an energy tells as much of that top as of the atom's charge, and a spectrum that is counted from the Fermi level would lie higher.", "The energies are the calculation's own, with no measured line to set their scale. In the supercell, the DFT code's search for a lower state of the electrons was off. Satellites, vibrations and surfaces are left out.", "The remaining notes are on the crystal's structure and ground state.", "In our tests on oxides, the gap in r²SCAN with a U missed measured ones by 0.5 eV on average, and was about as often too wide as too narrow.", "r²SCAN+U can choose the wrong magnetic order, or give one to a crystal that really has none."], "caution": "The crystal's structure or ground state is in some doubt; see the notes after the results.", "values": {"binding_energy_from_the_valence_band_top_eV": 929.34, "counted_from": "the valence band's top"}, "structure": {"cell": {"a": 5.617, "b": 2.895, "c": 5.87, "beta": 103.99}, "sites": [["Cu", "2a", 0, 0, 0], ["Mn", "2d", 0, 0.5, 0.5], ["O", "4i", 0.0937, 0, 0.3197]], "relaxed_in": "r²SCAN+U (U = 1.7 eV on Mn)", "starting_structure": "a calculated one from the Materials Project"}, "ground_state": {"method": "r²SCAN+U", "program": "dft", "energy_above_hull_meV_per_atom": 0, "magnetic_order": "antiferromagnetic"}, "notes_on_the_results": {"notes": ["The same calculation in plain r²SCAN gives 935.33 eV. Part of that difference is the core's own, and alike in all of the element's crystals.", "The hole leaves the supercell charged. The DFT code adds 0.25 eV for its periodic images, with the electrons' permittivity of 6.8 to 11.4 that it gives in PBEsol+U.", "The remaining notes are on the crystal's structure and ground state.", "In its magnetic order, a distortion strains the crystal by up to 0.3%, which is averaged out in the structure that is given."]}, "run_times": {"this_property": ["HSE06 single point (8 atoms, 96 k-points, spin-polarised): 2.7 min on 16 vCPUs (AMD EPYC).", "PBEsol+U DFPT permittivity and Born charges with their ground state (8 atoms, 330 k-points, further k-points of its own for the field's response, spin-polarised): 61 s on 16 vCPUs (AMD EPYC).", "pydefect, image-charge correction: 2 s on 4 vCPUs (AMD EPYC).", "HSE06 ΔSCF core-level binding energy from a ground state and a core-hole run (64 atoms, 12 k-points, spin-polarised): 76 min on 32 vCPUs (AMD EPYC).", "r²SCAN+U single point (8 atoms, 96 k-points, spin-polarised): 13 s on 4 vCPUs (AMD EPYC).", "r²SCAN single point (8 atoms, 96 k-points, spin-polarised): 23 s on 4 vCPUs (AMD EPYC).", "r²SCAN ΔSCF core-level binding energy from a ground state and a core-hole run (64 atoms, 12 k-points, spin-polarised): 5.4 min on 16 vCPUs (AMD EPYC).", "Together these used 43 vCPU-hours."]}}